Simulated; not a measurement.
{"formula": "FeSi2", "space_group": "Cmce", "property": "effective masses", "method": {"name": "r²SCAN without spin–orbit coupling or phonons, as the bare bands' conductivity masses, averaged over each edge's carriers at 300 K", "program": "The DFT code and BoltzTraP2 26.3.1"}, "notes": ["A carrier's mass is the harmonic mean over directions.", "The distance to the next band is the least at one k-point, among the states within 0.1 eV of the edge.", "Coordinates of k are in the reciprocal axes of the conventional cell.", "The remaining notes are on the crystal's structure and ground state.", "In an intermetallic compound, boride, carbide or silicide of a transition metal, the gap in r²SCAN can be too wide as well as too narrow."], "caution": "Some of these results are doubtful; see the notes after them.", "structure": {"cell": {"a": 9.814, "b": 7.704, "c": 7.755}, "sites": [["Fe", "8d", 0.2168, 0, 0], ["Fe", "8f", 0, 0.1932, 0.1878], ["Si", "16g", 0.1267, 0.0444, 0.727], ["Si", "16g", 0.1282, 0.2265, 0.4506]], "relaxed_in": "r²SCAN", "starting_structure": "a measured one from the Crystallography Open Database"}, "values": {"electron_mass_mₑ": 3.7, "electron_masses_by_direction_mₑ": {"along b": 2.6, "along c": 3.6, "along a": 6.8}, "electron_density_of_states_mass_mₑ": 8.9, "effective_density_of_conduction_states_at_300_K_per_cm3": 6.7e+20, "conduction_bottom_at": "near k = (0.19, 0, 0.33)", "distance_to_the_next_conduction_band_eV": 0.0, "hole_mass_mₑ": 0.4, "hole_masses_by_direction_mₑ": {"along a": 0.35, "along b": 0.41, "along c": 0.44}, "hole_density_of_states_mass_mₑ": 0.36, "effective_density_of_valence_states_at_300_K_per_cm3": 5.5e+18, "valence_top_at": "zone-boundary point k = (1, 0, 0)", "distance_to_the_next_valence_band_eV": 0.21}, "measured": ["Measured: hole mass 0.9 m_e (multi-band fit to Udono's measured conductivity)."], "ground_state": {"method": "r²SCAN", "program": "dft", "energy_above_hull_meV_per_atom": 0, "magnetic_order": "none"}, "notes_on_the_results": {"notes": ["HSE06 puts the conduction bottom at zone-boundary point k = (0, 0, 0.5), so the electrons' masses may differ from these.", "The gap of these bands, 0.95 eV, is well under HSE06's with spin–orbit coupling, 1.60, but HSE06 can overstate the gaps of such compounds, so either may be the nearer."], "on_the_method": {"known_error": "We have no test on bands as narrow as its electrons', whose masses depend strongly on the functional, and whose real carriers often hop as small polarons."}}, "run_times": {"this_property": ["r²SCAN single point with band energies, 6 runs (24 atoms, 72 k-points): from 11 s (bands at 42 k-points) to 39 s (bands at 242 k-points) on 16 vCPUs, summing to 2.4 min.", "r²SCAN single point with band energies (24 atoms, 72 k-points, bands at 1 k-point): 13 s on 4 vCPUs (AMD EPYC).", "BoltzTraP2, band interpolation and Boltzmann transport (24 atoms, 10 bands, 612 irreducible k-points): 22 s on 4 vCPUs (AMD EPYC).", "Together these used 41 vCPU-minutes."]}}